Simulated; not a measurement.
{"formula": "RbMnPaSe4", "space_group": "P2_1/m", "property": "relaxed structure and formation energy", "method": {"name": "r²SCAN+rVV10", "program": "dft", "known_error": "On compounds of Pa to Cm in our tests, with or without rVV10, it missed over 50 measured formation enthalpies by 0.07 to 0.08 eV per atom and 147 volumes by 2.2% on average. Its competing phases and elements may have used any of our builds. Put on one zero, their energies agreed within 0.13 meV per atom in nine of ten, but about one magnetic run in fifty ended in another state."}, "notes": ["A learned potential took the relaxation's first steps, and DFT finished it. No distortion of lower symmetry was looked for, except any that an order of spins or orbitals brings, so the crystal may be unstable against one.", "The values with spin–orbit coupling rest on a further run, with no atom moved and the spins started along c. All the others leave it out. With Pa to Cm we haven't tested the coupling's effect on the formation energy against measurement, and it can differ much between functionals and between programs.", "The hull is built from a list of measured and predicted phases of these elements, in the same method. Most of those were relaxed by a learned potential and then loosely by DFT, which in a few left the potential's cell as it was.", "In our tests the cohesive energies of 22 transition metals missed by 0.4 eV per atom on average, and a compound carries its elements' errors in proportion.", "In our tests the cohesive energies of Th to Cm missed by up to 1 eV per atom.", "A label such as Se1 counts that element's sites, in the structure's order.", "Our list of phases has no other structure of this formula, so none was compared.", "Few compounds of Pa have been made, so a missing competing phase is likelier than usual.", "Protactinium has no stable isotope, so this crystal is radioactive.", "Without a U, the gap in r²SCAN+rVV10 of a compound with moments on an open d shell can be several times too narrow.", "With spin–orbit coupling a gap in r²SCAN+rVV10 is usually too narrow, so it needn't be nearer the real one than the gap without.", "r²SCAN+rVV10 can choose the wrong magnetic order, or give one to a crystal that really has none."], "values": {"formation_energy_eV_per_atom": -1.343, "energy_above_hull_meV_per_atom": 64, "cohesive_energy_eV_per_atom": 4.48, "band_gap_eV": 0.61, "gap_is_direct": false, "least_direct_gap_eV": 0.65, "density_g_per_cm3": 5.69, "volume_Å3_per_atom": 28.65, "magnetic_order": "antiferromagnetic", "kind_of_order_is_decided_in_this_method": true, "net_moment_μB_per_formula_unit": 0.0, "formation_energy_with_spin_orbit_eV_per_atom": -1.352, "band_gap_with_spin_orbit_eV": 0.48, "dimensions_of_bonding": 3, "is_polar": false, "nearest_neighbours_Å": {"Mn–Se": 2.42, "Pa–Se": 2.78, "Rb–Se": 3.26}, "neighbours": {"Rb": "8 Se at 3.26 to 3.80 Å [1 more Se at 4.28 Å]", "Mn": "4 Se (2 at 2.42 and 2 at 2.46 Å) and 1 Pa at 3.43 Å [MnSe₄ tetrahedron, angles 94 to 119°]", "Pa": "8 Se (6 at 2.78 to 2.91 and 2 at 3.73 Å) and 2 Mn at 3.43 and 3.59 Å [1 more Se at 4.43 Å]", "Se1": "1 Mn at 2.42 Å, 1 Pa at 2.79 Å and 3 Rb (1 at 3.45 and 2 at 3.68 Å)", "Se2": "1 Mn at 2.42 Å, 3 Pa (1 at 2.78 and 2 at 3.73 Å) and 1 Rb at 3.26 Å", "Se3": "1 Mn at 2.46 Å, 2 Pa at 2.84 and 2.91 Å and 2 Rb at 3.57 and 3.80 Å"}, "shortest_distances_of_other_pairs_Å": {"Rb–Mn": 3.83}, "lowest_mixture_of_other_formulas": [{"formula": "RbPaSe3", "space_group": "Cmcm", "share_of_atoms": 0.714, "formation_energy_eV_per_atom": -1.597, "structure_is_from": "our own calculations"}, {"formula": "MnSe", "space_group": "P6_3/mmc", "share_of_atoms": 0.286, "formation_energy_eV_per_atom": -0.93, "structure_is_from": "the Materials Project"}], "energy_above_that_mixture_meV_per_atom": 64}, "structure": {"cell": {"a": 6.72, "b": 6.801, "c": 9.361, "beta": 110.34}, "sites": [["Rb", "2e", 0.261, 0.25, 0.4503], ["Mn", "2e", 0.7255, 0.25, 0.8296], ["Pa", "2e", 0.269, 0.25, 0.9458], ["Se", "2e", 0.937, 0.25, 0.6664], ["Se", "2e", 0.9709, 0.25, 0.0902], ["Se", "4f", 0.4647, 0.515, 0.8]], "relaxed_in": "r²SCAN+rVV10", "before_relaxation": {"source": "a calculated one from the Alexandria database", "space_group": "P2_1/m", "cell": {"a": 6.767, "b": 6.859, "c": 9.618, "beta": 109.74}, "sites": [["Rb", "2e", 0.2462, 0.25, 0.4492], ["Mn", "2e", 0.728, 0.25, 0.8378], ["Pa", "2e", 0.2714, 0.25, 0.949], ["Se", "2e", 0.9392, 0.25, 0.6787], ["Se", "2e", 0.9679, 0.25, 0.0885], ["Se", "4f", 0.4696, 0.5131, 0.804]]}}, "notes_on_the_results": {"notes": ["Through its 4 Se, Mn shares edges with 4 Pa. Through its 8 Se, Pa shares edges with 4 Mn and 4 Pa, and corners with 2 Pa. That count leaves out Rb.", "The formation energy is relative to bcc Rb, antiferromagnetic δ-Mn (lower in r²SCAN+rVV10 than its usual form), tetragonal Pa and trigonal Se.", "The band gap is indirect, from Γ to the zone-boundary point k = (0, 0.5, 0). The least direct gap lies at the zone-boundary point k = (0.5, 0, −0.5). Here k is in the reciprocal axes of the conventional cell.", "Spin–orbit coupling changes the gap by at most a third, and on average narrows the direct gaps by under a third of the least one, so the bands are taken not to be inverted by it."]}, "run_times": {"relaxation_and_ground_state": ["The learned potential PET-OMat, first guess at the structure, which DFT may not use (14 atoms): 9 s on 4 vCPUs (AMD EPYC).", "r²SCAN+rVV10 single point, 4 runs (14 atoms, spin-polarised): from 24 s to 61 s (both of those: 30 k-points, light settings) on 4 vCPUs (Intel Xeon), summing to 2.9 min.", "r²SCAN+rVV10 single point, 21 runs (spin-polarised): from 8 s (14 atoms, 36 k-points, light settings) to 45 s (14 atoms, 96 k-points) on 16 vCPUs (Intel Xeon), summing to 7.5 min.", "r²SCAN+rVV10 relaxation (14 atoms, 54 k-points, spin-polarised, 7 steps): 67 s on 16 vCPUs (Intel Xeon).", "r²SCAN+rVV10 single point (14 atoms, 30 k-points, spin-polarised, light settings): 74 s on 4 vCPUs (Intel Xeon).", "r²SCAN+rVV10 single point (28 atoms, 18 k-points, spin-polarised, light settings): 57 s on 16 vCPUs (Intel Xeon).", "r²SCAN+rVV10 single point with band energies, 3 runs (14 atoms, spin-polarised): from 23 s (30 k-points, bands at 11 k-points) to 99 s (96 k-points, bands at 120 k-points) on 16 vCPUs, summing to 2.6 min.", "r²SCAN+rVV10+SOC single point with band energies, 2 runs (14 atoms, 30 k-points): 59 s (with a search for the band edges over many further k-points) and 62 s (bands at 11 k-points) on 16 vCPUs (Intel Xeon).", "Together these used 4.1 vCPU-hours."]}}